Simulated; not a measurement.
{"formula": "Cd2Os(CN)6", "space_group": "P-31m", "property": "Seebeck coefficient against doping and temperature", "of": {"carriers": "electrons"}, "method": {"name": "Boltzmann equation at a constant relaxation time, on HSE06's bands with spin–orbit coupling, as our own script fitted them to its levels and r²SCAN's", "program": "The DFT code and BoltzTraP2 26.3.1", "known_error": "In our only tests with gaps over 1 eV in r²SCAN, on three oxides and TiCoSb, whose gaps reach 2.2 eV, it fell short of all 14 measured coefficients, typically by a third."}, "notes": ["BoltzTraP2 interpolated the bands from 71 k-points that symmetry leaves distinct, and misses further points near the edges by about 1 meV.", "Each mass is that of one parabolic band with as many electrons and the same conductivity or Seebeck coefficient.", "The values without an axis are for grains of all orientations side by side.", "While one sign of carrier conducts, the coefficient depends on how the relaxation time changes with energy, and not on its length. The second set of values has scattering in proportion to the density of states, which in doped crystals missed measurements by more, nearly always falling short, and sometimes had the wrong sign.", "Doping only moves the Fermi level in the static crystal's bands, which is crude at 10²¹ per cm³. Phonon drag and polarons are left out, and whether the crystal can be so doped or so heated isn't calculated.", "The remaining notes are on the crystal's structure and ground state.", "The gap in r²SCAN is typically 20 to 30% too narrow, by our tests.", "With spin–orbit coupling a gap in r²SCAN is usually too narrow, so it needn't be nearer the real one than the gap without."], "values": {"net_doping_per_cm3": [1e+18, 1e+19, 1e+20, 1e+21], "seebeck_coefficient_microvolt_per_K": {"300 K": [-444, -251, -94, -69], "600 K": [-558, -363, -191, -108], "900 K": [-651, -454, -271, -136]}, "seebeck_coefficient_with_scattering_by_density_of_states_microvolt_per_K": {"300 K": [-389, -200, -54, 23], "600 K": [-480, -284, -104, 6], "900 K": [-544, -347, -158, -34]}, "seebeck_coefficient_by_axis_microvolt_per_K": {"a": {"300 K": [-445, -252, -94, -56], "600 K": [-553, -358, -183, -92], "900 K": [-638, -442, -257, -123]}, "c": {"300 K": [-442, -249, -93, -89], "600 K": [-569, -374, -209, -131], "900 K": [-676, -480, -298, -156]}}, "conductivity_over_relaxation_time_1e18_per_ohm_m_s": {"300 K": [0.04, 0.39, 3.7, 26], "600 K": [0.035, 0.35, 3.3, 23], "900 K": [0.029, 0.29, 2.8, 21]}, "conductivity_over_relaxation_time_by_axis_1e18_per_ohm_m_s": {"a": {"300 K": [0.041, 0.41, 3.8, 24], "600 K": [0.037, 0.36, 3.4, 21], "900 K": [0.029, 0.29, 2.7, 19]}, "c": {"300 K": [0.036, 0.36, 3.3, 30], "600 K": [0.033, 0.32, 3.1, 28], "900 K": [0.029, 0.29, 2.9, 26]}}, "fermi_level_above_the_conduction_band_bottom_eV": {"300 K": [-0.07, 0.0, 0.1, 0.31], "600 K": [-0.2, -0.08, 0.07, 0.28], "900 K": [-0.37, -0.19, 0.0, 0.25]}, "conductivity_mass_in_electron_masses": {"300 K": [0.71, 0.72, 0.77, 1.1], "600 K": [0.8, 0.8, 0.86, 1.2], "900 K": [0.97, 0.97, 1.0, 1.3]}, "seebeck_mass_in_electron_masses": {"300 K": [0.68, 0.68, 0.72, 2.3], "600 K": [0.83, 0.84, 0.96, 2.0], "900 K": [1.1, 1.1, 1.2, 1.8]}, "highest_power_factor_over_relaxation_time_1e10_W_per_m_K2_s": {"300 K": 12, "600 K": 27, "900 K": 39}, "doping_at_that_power_factor_per_cm3": {"300 K": 1e+21, "600 K": 1e+21, "900 K": 1e+21}, "seebeck_coefficient_at_that_power_factor_microvolt_per_K": {"300 K": -69, "600 K": -108, "900 K": -136}, "with_a_coefficient_of_at_least_100_microvolt_per_K": {"highest_power_factor_over_relaxation_time_1e10_W_per_m_K2_s": {"300 K": 3.3}, "doping_at_that_power_factor_per_cm3": {"300 K": 5e+19}, "seebeck_coefficient_at_that_power_factor_microvolt_per_K": {"300 K": -128}}, "gap_of_these_bands_eV": 3.48}, "structure": {"cell": {"a": 6.363, "c": 6.616}, "sites": [["Cd", "2c", "1/3", "2/3", 0], ["Os", "1b", 0, 0, 0.5], ["C", "6k", 0.2501, 0, 0.3153], ["N", "6k", 0.3864, 0, 0.1956]], "relaxed_in": "r²SCAN", "starting_structure": "a calculated one from the Open Quantum Materials Database"}, "ground_state": {"method": "r²SCAN", "program": "dft", "energy_above_hull_meV_per_atom": 114, "magnetic_order": "none"}, "notes_on_the_results": {"notes": ["The bands are r²SCAN's, corrected by a fit to HSE06's own levels at 37 k-points. Near the edges the fit misses a point that is left out of it by about 1 meV, on average.", "The bands have a gap of 3.48 eV, against a gap of 2.76 eV in r²SCAN with spin–orbit coupling.", "Within 0.3 eV of their bottom, the conduction bands have minima at Γ (one valley) and at L (3 valleys, 0.25 eV higher). Valleys with a barrier of under 15 meV between them count as one.", "The highest power factor is sought among the dopings of 10¹⁷ to 10²¹ per cm³ that give the coefficient the carriers' own sign, and leave the Fermi level within 0.5 eV of the gap. At 300, 600 and 900 K it is still rising at one of those limits. At 300 K its coefficient is under 100 μV/K in size, so the carriers' own conduction of heat would leave a poor thermoelectric."]}, "run_times": {"this_property": ["r²SCAN+SOC single point with band energies, 4 runs (15 atoms, 4×4×4 k-mesh): from 5 s (bands at 7 k-points) to 13 s (bands at 62 k-points) on 16 vCPUs, summing to 38 s.", "Gaussian-process model of a hybrid's correction to the bands, 3 runs: 1 to 2 s each on 4 vCPUs (AMD EPYC), summing to 5 s.", "HSE06+SOC single point with band energies, 2 runs (15 atoms, 3×3×3 k-mesh, light settings): 84 s (bands at 12 k-points) and 92 s (bands at 18 k-points) on 16 vCPUs (AMD EPYC).", "BoltzTraP2, band interpolation and Boltzmann transport (15 atoms, 5 bands, 71 irreducible k-points): 4 s on 4 vCPUs (AMD EPYC).", "BoltzTraP2, band interpolation and search for valleys (15 atoms, 5 bands, 71 irreducible k-points): 2 s on 4 vCPUs (AMD EPYC).", "Together these used 58 vCPU-minutes."]}}